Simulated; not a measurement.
{"formula": "TiW(PO4)3", "space_group": "R3c", "property": "refractive index and optical absorption", "method": {"name": "r²SCAN+U by independent particles, moved to HSE06's gap, without excitons, local fields, phonons or spin–orbit coupling", "program": "dft", "known_error": "We have no test on magnets, and in our tests on 54 other crystals with direct gaps over 1.2 eV, it missed the refractive index measured below the gap by 3% on average."}, "notes": ["Those differ slightly, which adds to the error of any difference between the runs, and can by itself fail a check.", "In a magnet one shift for all transitions is crude, and those within an ion's own shell, which colour many such crystals, are missing. If p, d or f levels of W form a band edge, spin–orbit coupling mixes them, which can brighten a weak or forbidden transition, though not one that parity forbids, and can shrink the spread between polarisations.", "Spin–orbit coupling, which is left out, may change the gap and this spectrum.", "The onsets share the error of HSE06's gap. In our one test on a magnet of a 4d or 5d metal HSE06's gap was about 2 eV wider than the measured one, and in 44 magnetic insulators of 3d metals it missed by 0.7 eV on average.", "Coordinates of k are in the reciprocal axes of the conventional cell.", "The remaining notes are on the crystal's structure and ground state.", "The gap in r²SCAN+U may be too narrow, but a U on Mo or W can also open a gap in a crystal that is really a metal.", "The magnetic orders were compared without spin–orbit coupling, which is strong on W, and can change which is lowest.", "r²SCAN+U can choose the wrong magnetic order, or give one to a crystal that really has none.", "A U can give moments to a compound with one d electron that really has none, as it does the metal SrVO₃, and VO₂, whose ions really pair."], "caution": "Some of these results are doubtful; see the notes after them.", "structure": {"cell": {"a": 8.646, "c": 21.452}, "sites": [["Ti", "6a", 0, 0, 0.0001], ["W", "6a", 0, 0, 0.2197], ["P", "18b", 0.0035, 0.2866, 0.1098], ["O", "18b", 0.0223, 0.1931, 0.0533], ["O", "18b", 0.0278, 0.1967, 0.7716], ["O", "18b", 0.1568, 0.4665, 0.8363], ["O", "18b", 0.1662, 0.4708, 0.1163]], "relaxed_in": "r²SCAN+U (U = 1.4 eV on Ti and 3 eV on W)", "starting_structure": "a calculated one from the Materials Project"}, "values": {"refractive_index_at_long_wavelengths": 1.9, "electronic_permittivity": 3.62, "refractive_index_at_589_nm": 2.09, "refractive_index_at_589_nm_by_polarisation": {"across c": 2.03, "along c": 2.21}, "birefringence_at_long_wavelengths": 0.011, "birefringence_at_589_nm": 0.18, "abbe_number": null, "onset_of_direct_absorption_at_1_per_μm_eV": 2.05, "onset_above_band_gap_eV": 0.32, "onset_of_direct_absorption_at_10_per_μm_eV": 3.65, "direct_absorption_at_589_nm_per_μm": 2.0, "efficiency_of_an_ideal_solar_cell_0.5_μm_thick_by_direct_absorption_percent": 14.9}, "ground_state": {"method": "r²SCAN+U", "program": "dft", "energy_above_hull_meV_per_atom": 7, "magnetic_order": "antiferromagnetic"}, "notes_on_the_results": {"notes": ["Every transition is moved up by 0.02 eV, which makes the least direct gap 1.73 eV, as in HSE06. That is also its band gap.", "The transition across r²SCAN+U's least direct gap, at a point near k = (0.13, 0, 0.13), is forbidden or nearly so: its Kane energy 2|p|²/m is under 0.01 eV. No transition at that point up to 3.0 eV higher has a mean Kane energy of 1 eV.", "Direct absorption that is under 1 per μm, but can still matter in a thick piece, begins at the least direct gap of 1.73 eV.", "Some polarisation reaches 1 per μm at 1.82 eV, and at 2.08 eV all of them do, a spread of 0.26 eV. By axis, it is first reached at 1.82 eV across c and 2.04 eV along c. In between, the strongest absorption falls back to 0.07 per μm, at 1.98 eV.", "Up to 9 eV, the mean ε₂, smoothed, has peaks of 0.50 at 2.2 eV, 4.7 at 4.2 eV, 2.4 at 5.6 eV and 1.1 at 7.5 eV.", "Light of 589 nm lies above the direct gap, so the index there is the real part of a complex one, which we haven't tested and which can change fast with the wavelength. The mean index rises by 0.0743 from 656 to 486 nm, for an Abbe number of 14.7, which doesn't count, since the crystal absorbs at or near those wavelengths.", "Sunlight (AM1.5G) offers 21.7 mA/cm² above the band gap of 1.73 eV, of which a film 500 nm thick on a mirror, with no reflection at its front, absorbs 11.5. With only the radiative loss of a perfect absorber with that gap, a film's efficiency would be 14.9%.", "HSE06 can hold up moments and open a false gap in a compound of a 4d or 5d metal that is really a metal, as many ruthenates and molybdates are."]}, "run_times": {"this_property": ["HSE06 single point with band energies (34 atoms, 16 k-points, bands at 4 k-points, spin-polarised): 2.0 min on 16 vCPUs (AMD EPYC).", "PBEsol+U single point, 2 runs (34 atoms, 9 k-points, spin-polarised): 17 to 20 s each on 4 vCPUs (AMD EPYC).", "PBEsol+U search for the lowest filling of the orbitals (34 atoms, 9 k-points, spin-polarised, light settings): 80 s on 4 vCPUs (AMD EPYC).", "HSE06 single point with band energies (34 atoms, 16 k-points, bands at 4 k-points, spin-polarised): 5.5 min on 16 vCPUs (AMD EPYC).", "r²SCAN+U single point with independent-particle optics, 2 runs (34 atoms, 108 k-points, spin-polarised): 93 s (1 k-point for the optics, 68 empty bands) and 47 min (120 empty bands) on 16 vCPUs (AMD EPYC).", "Together these used 15 vCPU-hours."]}}